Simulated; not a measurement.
{"formula": "CaMg(TeO3)2", "space_group": "C2/c", "property": "electronic permittivity and Born charges", "method": {"name": "HSE06 perturbation theory, with the ions held, on the structure from r²SCAN", "program": "dft", "known_error": "In our tests of HSE06 on 19 crystals without moments, the electronic permittivity was typically 2% from the measured one, and at worst 35% too low."}, "notes": ["The indices and the reflectance, at normal incidence, hold well below the gap and above the vibrations, and the polarisability is by Clausius and Mossotti's relation. A single permittivity is a mean over directions, and the single index and the reflectance follow from the mean electronic permittivity. The principal indices are listed lowest first, and the birefringence is their spread.", "Tensors have x along a and y in the plane of a and b, and a Born tensor is that of the atom at its site's listed position, with a row for each direction of the field. An element's sites are numbered in the structure's order.", "The structure's stability wasn't tested in HSE06.", "The values leave out spin–orbit coupling.", "The remaining notes are on the crystal's structure and ground state.", "The gap in r²SCAN is typically 20 to 30% too narrow, by our tests."], "structure": {"cell": {"a": 10.195, "b": 10.323, "c": 7.005, "beta": 116.17}, "sites": [["Ca", "4e", 0, 0.0597, 0.25], ["Mg", "4e", 0, 0.7418, 0.25], ["Te", "8f", 0.1951, 0.3622, 0.2709], ["O", "8f", 0.099, 0.1207, 0.6469], ["O", "8f", 0.1288, 0.367, 0.9789], ["O", "8f", 0.1912, 0.1829, 0.301]], "relaxed_in": "r²SCAN", "starting_structure": "a calculated one from the Alexandria database"}, "values": {"electronic_permittivity": 3.11, "refractive_index": 1.76, "principal_refractive_indices": [1.73, 1.746, 1.816], "birefringence": 0.086, "reflectance_below_the_gap": 0.077, "electronic_polarisability_Å3_per_formula_unit": 16.3, "electronic_permittivity_tensor": [[3.1, 0, 0.1], [0, 2.99, 0], [0.1, 0, 3.25]], "born_charges_e": [{"site": "Ca", "mean": 2.51, "tensor": [[2.65, 0, 0.17], [0, 2.7, 0], [0.09, 0, 2.18]]}, {"site": "Mg", "mean": 2.11, "tensor": [[2.24, 0, -0.18], [0, 1.68, 0], [0.31, 0, 2.4]]}, {"site": "Te", "mean": 3.0, "tensor": [[2.58, 0.3, 0.15], [0.42, 2.69, -0.6], [0.01, -0.47, 3.71]]}, {"site": "O1", "mean": -1.85, "tensor": [[-2.76, -0.08, -0.07], [-0.55, -1.35, -0.03], [-0.42, -0.03, -1.43]]}, {"site": "O2", "mean": -1.66, "tensor": [[-1.03, -0.04, -0.08], [-0.13, -1.11, 0.34], [0.19, -0.28, -2.84]]}, {"site": "O3", "mean": -1.79, "tensor": [[-1.24, -0.68, 0.01], [-0.32, -2.41, 0.22], [0.02, 0.49, -1.73]]}]}, "ground_state": {"method": "r²SCAN", "program": "dft", "energy_above_hull_meV_per_atom": 95, "magnetic_order": "none"}, "run_times": {"this_property": ["HSE06 single point (20 atoms, 8 k-points): 22 s on 16 vCPUs (Intel Xeon).", "HSE06 DFPT permittivity and Born charges with their ground state (20 atoms, 8 k-points, further k-points of its own for the field's response): 78 s on 16 vCPUs (Intel Xeon).", "Together these used 27 vCPU-minutes."]}}